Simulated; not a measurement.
{"formula": "HfV5Mo6", "space_group": "Immm", "property": "relaxed structure and formation energy", "method": {"name": "r²SCAN", "program": "dft", "known_error": "On alloys and other crystals with few anions or none in our tests, it missed measured formation enthalpies by 0.05 eV per atom and volumes by 1.5% on average. Its competing phases and elements may have used any of our builds. Put on one zero, their energies agreed within 0.13 meV per atom in nine of ten, but about one magnetic run in fifty ended in another state."}, "notes": ["A learned potential took the relaxation's first steps, and DFT finished it. No distortion of lower symmetry was looked for, except any that an order of spins or orbitals brings, so the crystal may be unstable against one.", "The values with spin–orbit coupling rest on a further run, with no atom moved. All the others leave it out.", "The hull is built from a list of measured and predicted phases of these elements, in the same method. Most of those were relaxed by a learned potential and then loosely by DFT, which in a few left the potential's cell as it was.", "In our tests the cohesive energies of 22 transition metals missed by 0.4 eV per atom on average, and a compound carries its elements' errors in proportion.", "The states at the Fermi level are averaged over about 0.1 eV.", "A label such as V1 counts that element's sites, in the structure's order.", "The formation energy is relative to hcp Hf, bcc V and bcc Mo.", "Our list of phases has no other structure of this formula, so none was compared."], "values": {"formation_energy_eV_per_atom": -0.055, "energy_above_hull_meV_per_atom": 86, "cohesive_energy_eV_per_atom": 5.35, "band_gap_eV": 0.0, "states_at_fermi_level_per_eV_per_atom": 0.84, "unenhanced_sommerfeld_coefficient_mJ_per_K2_per_mol_of_atoms": 1.97, "density_g_per_cm3": 9.37, "volume_Å3_per_atom": 14.9, "magnetic_order": "none", "formation_energy_with_spin_orbit_eV_per_atom": -0.057, "band_gap_with_spin_orbit_eV": 0.0, "states_at_fermi_level_with_spin_orbit_per_eV_per_atom": 0.84, "dimensions_of_bonding": 3, "is_polar": false, "nearest_neighbours_Å": {"V–Mo": 2.59, "Hf–Mo": 2.73}, "neighbours": {"Hf": "8 Mo (4 at 2.73 and 4 at 2.75 Å) and 6 V (2 at 3.11 and 4 at 3.12 Å)", "V1": "8 Mo (4 at 2.65 and 4 at 2.71 Å), 4 V at 3.10 Å and 2 Hf at 3.11 Å", "V2": "8 Mo (4 at 2.64 and 4 at 2.67 Å) and 6 V (2 at 3.07, 2 at 3.10 and 2 at 3.11 Å)", "V3": "8 Mo (2 at 2.59, 4 at 2.71 and 2 at 2.74 Å), 4 V (2 at 3.07 and 2 at 3.11 Å) and 2 Hf at 3.12 Å", "Mo1": "6 V (2 at 2.64, 2 at 2.65 and 2 at 2.74 Å), 2 Hf at 2.73 Å and 6 Mo (1 at 2.96, 4 at 3.14 and 1 at 3.25 Å)", "Mo2": "7 V at 2.59 to 2.71 Å, 1 Hf at 2.75 Å and 6 Mo at 3.01 to 3.18 Å"}, "lowest_mixture_of_other_formulas": [{"formula": "VMo", "space_group": "Pm-3m", "share_of_atoms": 0.75, "formation_energy_eV_per_atom": -0.13, "structure_is_from": "OQMD"}, {"formula": "Hf2VMo3", "space_group": "R-3m", "share_of_atoms": 0.25, "formation_energy_eV_per_atom": -0.177, "structure_is_from": "our own calculations"}], "energy_above_that_mixture_meV_per_atom": 86}, "structure": {"cell": {"a": 4.398, "b": 6.212, "c": 13.086}, "sites": [["Hf", "2a", 0, 0, 0], ["V", "2d", 0.5, 0, 0.5], ["V", "4i", 0, 0, 0.3328], ["V", "4j", 0.5, 0, 0.1687], ["Mo", "4h", 0, 0.2386, 0.5], ["Mo", "8l", 0, 0.2557, 0.1714]], "relaxed_in": "r²SCAN", "before_relaxation": {"source": "a calculated one from the Alexandria database", "space_group": "Immm", "cell": {"a": 4.441, "b": 6.238, "c": 13.117}, "sites": [["Hf", "2a", 0, 0, 0], ["V", "2d", 0.5, 0, 0.5], ["V", "4i", 0, 0, 0.3326], ["V", "4j", 0.5, 0, 0.1683], ["Mo", "4h", 0, 0.2391, 0.5], ["Mo", "8l", 0, 0.2556, 0.1713]]}}, "notes_on_the_results": {"notes": ["No lower state came from starting with parallel or opposed spins."]}, "run_times": {"relaxation_and_ground_state": ["The learned potential PET-OMat, first guess at the structure, which DFT may not use (12 atoms): 7 s on 4 vCPUs (Intel Xeon).", "r²SCAN single point, 19 runs (12 atoms): from 18 s (200 k-points, light settings) to 65 s (200 k-points, spin-polarised, light settings) on 4 vCPUs (Intel Xeon), summing to 12 min.", "r²SCAN single point, 2 runs (24 atoms, spin-polarised, light settings): 25 s (100 k-points) and 25 s (120 k-points) on 16 vCPUs.", "r²SCAN relaxation, 2 runs (12 atoms): 6 s (192 k-points, 4 steps) and 18 s (480 k-points, 5 steps) on 16 vCPUs.", "r²SCAN single point with band energies (12 atoms, 243 k-points, bands at 220 k-points): 10 s on 16 vCPUs (AMD EPYC).", "r²SCAN single point with density of states (12 atoms, 135 k-points, 1,080-point k-mesh for the density of states): 19 s on 16 vCPUs (Intel Xeon).", "r²SCAN+SOC single point with density of states (12 atoms, 135 k-points, 1,080-point k-mesh for the density of states): 46 s on 16 vCPUs (Intel Xeon).", "Together these used 87 vCPU-minutes."]}}